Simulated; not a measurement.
{"formula": "MnTi2NbO8", "space_group": "Cmmm", "property": "phonon spectrum", "method": {"name": "harmonic phonons by finite displacements in r²SCAN+U", "program": "Our DFT code for the forces and phonopy 4.13 for the interpolation, with our own scripts for the force constants and sums", "known_error": "In our tests of r²SCAN, 11 of 136 crystals with a measured structure had an imaginary mode, and in 7 crystals whose lowest mode was at 20i to 73i cm⁻¹, VASP's lay within 9 cm⁻¹ of it."}, "notes": ["The force constants are from frozen waves at 8 distinct wavevectors, on a superlattice that is at least 9 Å across.", "Its magnetic state has less symmetry than its space group, as has any distortion that comes with it, which can split modes, and where it makes two kinds of one named point, the softer is listed.", "The LO–TO splitting is from Born charges and ε∞ found by perturbation theory in our DFT code with PBEsol+U, on the crystal as relaxed in PBEsol+U, with a U of 3.9 eV on Mn, so the longitudinal modes and the highest frequency are less sure than the rest.", "The zone's boundary is listed only where a wave doubles the cell.", "The dispersion's lines are in the reciprocal axes of the conventional cell, and run from Γ up to the wave that doubles the primitive cell. A point with * is interpolated, which is least sure for the lowest branches, and can make a real mode imaginary. At ζ = 0 the longitudinal modes have their shift for that direction. On a superlattice under 10 Å across, a low mode with * can be off by half or more, as one was in our test of HfVGe. The moments make some equivalent directions unlike. Each line is only one of those, and its indices don't say which.", "A negative frequency is an imaginary one.", "Wavevectors q are in the reciprocal axes of the conventional cell.", "The remaining notes are on the crystal's structure and ground state.", "In our tests on oxides, the gap in r²SCAN with a U missed measured ones by 0.5 eV on average, and was about as often too wide as too narrow.", "r²SCAN+U can choose the wrong magnetic order, or give one to a crystal that really has none."], "caution": "Some of these results are doubtful; see the notes after them.", "structure": {"cell": {"a": 6.571, "b": 6.671, "c": 5.94}, "sites": [["Mn", "2a", 0, 0, 0], ["Ti", "4l", 0, 0.5, 0.2397], ["Nb", "2d", 0, 0, 0.5], ["O", "4i", 0, 0.3151, 0], ["O", "4j", 0, 0.3041, 0.5], ["O", "8o", 0.1953, 0, 0.2485]], "relaxed_in": "r²SCAN+U (U = 1.7 eV on Mn and 1.4 eV on Ti)", "starting_structure": "a calculated one from the Alexandria database"}, "values": {"has_imaginary_modes": true, "most_imaginary_frequency_cm-1": -93, "most_imaginary_at": "q = (1, 0, 1/2)", "highest_frequency_cm-1": 808, "optical_frequencies_at_gamma_cm-1": [92, 95, 131, 138, 152, 224, 243, 253, 257, 258, 281, 294, 300, 314, 329, 336, 380, 393, 415, 422, 448, 451, 454, 460, 539, 542, 555, 560, 576, 598, 712, 714, 808], "frequencies_at_zone_boundary_cm-1": {"q = (1, 0, 1/2)": [-93, -21, 81, 141, 154, 213, 226, 239, 255, 258, 266, 282, 289, 297, 311, 317, 320, 334, 349, 359, 371, 412, 428, 429, 457, 459, 474, 486, 487, 509, 600, 602, 680, 734, 737, 796], "q = (0, 0, 1/2)": [-88, -14, 118, 142, 154, 162, 173, 203, 232, 269, 283, 285, 293, 302, 311, 314, 319, 332, 368, 368, 391, 392, 403, 453, 463, 468, 470, 508, 563, 570, 585, 593, 713, 739, 763, 795], "q = (1/2, 1/2, 1/2)": [47, 114, 162, 183, 186, 186, 215, 218, 224, 239, 245, 252, 256, 298, 304, 310, 333, 344, 360, 364, 382, 401, 411, 443, 455, 495, 500, 511, 519, 541, 582, 666, 670, 731, 752, 775], "q = (1, 0, 0)": [55, 79, 104, 104, 120, 130, 197, 200, 233, 235, 240, 250, 265, 278, 280, 289, 306, 313, 313, 350, 380, 431, 438, 447, 461, 483, 483, 498, 511, 553, 565, 622, 665, 715, 754, 799], "q = (1/2, 1/2, 0)": [69, 99, 104, 134, 148, 155, 176, 188, 227, 231, 242, 251, 253, 290, 301, 310, 317, 343, 370, 380, 382, 413, 428, 458, 464, 483, 514, 528, 546, 553, 563, 654, 659, 696, 771, 803]}, "dispersion_cm-1": {"(ζ, 0, 0)": {"ζ = 0": [0, 0, 0, 95, 131, 138, 152, 170, 224, 243, 257, 258, 281, 294, 300, 314, 324, 336, 380, 393, 415, 416, 422, 448, 454, 460, 471, 542, 555, 560, 576, 598, 712, 714, 752, 808], "ζ = 1/2*": [77, 95, 100, 108, 148, 154, 170, 214, 217, 232, 236, 245, 267, 286, 291, 303, 323, 340, 372, 390, 419, 423, 432, 440, 448, 456, 486, 524, 549, 563, 581, 615, 697, 703, 776, 806], "ζ = 1": [55, 79, 104, 104, 120, 130, 197, 200, 233, 235, 240, 250, 265, 278, 280, 289, 306, 313, 313, 350, 380, 431, 438, 447, 461, 483, 483, 498, 511, 553, 565, 622, 665, 715, 754, 799]}, "(0, ζ, 0)": {"ζ = 0": [0, 0, 0, 92, 95, 131, 138, 198, 224, 253, 257, 258, 281, 294, 300, 314, 329, 335, 369, 380, 393, 415, 448, 451, 454, 460, 527, 539, 542, 555, 560, 576, 712, 714, 736, 808], "ζ = 1/3*": [-27, 65, 95, 101, 122, 132, 166, 168, 226, 241, 255, 259, 282, 290, 290, 311, 313, 326, 356, 360, 399, 404, 438, 462, 462, 475, 512, 535, 546, 546, 555, 594, 681, 715, 755, 805], "ζ = 1/2*": [-10, 85, 97, 106, 132, 155, 179, 192, 228, 231, 243, 246, 261, 285, 287, 304, 309, 323, 348, 366, 383, 399, 440, 463, 471, 472, 507, 522, 527, 553, 554, 618, 659, 715, 761, 803], "ζ = 1": [55, 79, 104, 104, 120, 130, 197, 200, 233, 235, 240, 250, 265, 278, 280, 289, 306, 313, 313, 350, 380, 431, 438, 447, 461, 483, 483, 498, 511, 553, 565, 622, 665, 715, 754, 799]}, "(0, 0, ζ)": {"ζ = 0": [0, 0, 0, 92, 95, 138, 152, 152, 224, 243, 253, 257, 281, 294, 300, 314, 329, 336, 376, 393, 415, 422, 438, 451, 454, 460, 521, 539, 555, 560, 576, 598, 712, 712, 737, 808], "ζ = 1/4*": [-61, 30, 67, 102, 138, 144, 208, 209, 210, 233, 235, 253, 280, 308, 312, 325, 337, 339, 354, 392, 407, 414, 428, 447, 449, 459, 499, 517, 561, 574, 581, 592, 710, 729, 749, 803], "ζ = 1/2": [-88, -14, 118, 142, 154, 162, 173, 203, 232, 269, 283, 285, 293, 302, 311, 314, 319, 332, 368, 368, 391, 392, 403, 453, 463, 468, 470, 508, 563, 570, 585, 593, 713, 739, 763, 795]}}, "density_of_states": {"bin_width_cm-1": 50, "percent_of_modes": [1, 3, 7, 8, 10, 11, 10, 7, 8, 8, 7, 5, 2, 2, 4, 4, 1], "percent_imaginary": 0.9}, "mean_frequency_cm-1": null, "zero_point_energy_meV_per_atom": null, "vibrational_entropy_J_per_K_mol_atoms": null, "isochoric_heat_capacity_J_per_K_mol_atoms": null}, "ground_state": {"method": "r²SCAN+U", "program": "our DFT code", "energy_above_hull_meV_per_atom": 21, "magnetic_order": "antiferromagnetic"}, "notes_on_the_results": {"notes": ["There are imaginary modes at 2 of the 8 wavevectors that were calculated. The lowest calculated mode is 93i cm⁻¹ at q = (1, 0, 1/2). It has 52% of its kinetic energy on Nb and 46% on Ti, and moves the atoms mostly along b. So the crystal would distort at 0 K, unless zero-point motion prevents it. Heat can make such a structure stable, which harmonic phonons can't show.", "The optical frequencies at Γ are without the shift of the longitudinal modes, which takes none above the highest.", "The sums over the modes don't count as values, since they need every mode to be real. With every imaginary mode, which is 0.9% of all, taken as a real one of the same size, the sums over the zone give a mean frequency of 375 cm⁻¹, a zero-point energy of 69.7 meV per atom, and at 298 K an entropy of 18.0 and a heat capacity of 18.7 J/(K·mol of atoms).", "The forces are those of its calculated antiferromagnetic order at 0 K."]}, "run_times": {"this_property": ["Our DFT code, r²SCAN+U single point, 102 runs (spin-polarised): from 30 s (24 atoms, 96 k-points) to 2.1 min (48 atoms, 48 k-points) on 16 vCPUs (AMD EPYC), summing to 1.8 h.", "Our DFT code, PBEsol+U single point, 4 runs (24 atoms, spin-polarised): from 11 s (24 k-points, light settings) to 17 s (32 k-points) on 4 vCPUs (AMD EPYC), summing to 57 s.", "Our DFT code, PBEsol+U single point (24 atoms, 144 k-points, spin-polarised): 17 s on 16 vCPUs (AMD EPYC).", "Our DFT code, PBEsol+U search for the lowest filling of the orbitals, 2 runs (24 atoms, 12 k-points, spin-polarised, light settings): 8 to 10 s each on 4 vCPUs (AMD EPYC).", "Our DFT code, PBEsol+U relaxation (24 atoms, 32 k-points, spin-polarised, 7 steps): 15 s on 16 vCPUs (AMD EPYC).", "Our DFT code, PBEsol+U single point with band energies, 4 runs (24 atoms, 144 k-points, spin-polarised): from 13 s (bands at 17 k-points) to 35 s (bands at 113 k-points) on 16 vCPUs (AMD EPYC), summing to 1.7 min.", "Our DFT code, PBEsol+U DFPT permittivity and Born charges with their ground state (24 atoms, 96 k-points, further k-points of its own for the field's response, spin-polarised): 2.5 min on 16 vCPUs (AMD EPYC).", "phonopy, phonon spectrum and thermal properties from given force constants (12 atoms): 5 s on 4 vCPUs (AMD EPYC).", "phonopy, phonon density of states from given force constants (12 atoms): 3 s on 4 vCPUs (AMD EPYC).", "phonopy, phonon dispersion from given force constants (12 atoms): 2 s on 4 vCPUs (AMD EPYC).", "Together these used 31 vCPU-hours."]}}